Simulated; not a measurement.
{"formula": "V5Cr", "space_group": "Cmmm", "property": "magnetic ground state among collinear orders", "method": {"name": "r²SCAN", "program": "dft", "known_error": "On metals of V to Ni other than oxides and halides in our tests, it told rightly whether a magnet has a net moment or is an antiferromagnet in 82 of 96, made strong magnets' net moments 14% too large on average, and gave moments to 13 of 22 that have no magnetic order. Its competing phases and elements may have used any of our builds. Put on one zero, their energies agreed within 0.13 meV per atom in nine of ten, but about one magnetic run in fifty ended in another state."}, "notes": ["The moments are spins alone, and a site's is that within a sphere whose radius is about 0.4 of its atom's shortest bond.", "A label such as V1 counts that element's sites, in the structure's order.", "Moments that are too large can reverse the polarisation's sign, as they do in iron.", "r²SCAN puts the magnetic metals Cr, Fe and Co too low in energy beside many of their compounds, so one that has been made can seem unstable, most of all where that element is among its competing phases.", "In our tests r²SCAN made most magnetic metals' net moments too large, a few by over half. A weak moment can be several times too large, and even a large one may not be real."], "structure": {"cell": {"a": 4.077, "b": 8.896, "c": 4.282}, "sites": [["V", "2a", 0, 0, 0], ["V", "4i", 0, 0.3358, 0], ["V", "4j", 0, 0.1617, 0.5], ["Cr", "2c", 0.5, 0, 0.5]], "relaxed_in": "r²SCAN", "starting_structure": "a calculated one from the Alexandria database"}, "values": {"magnetic_order": "ferrimagnetic", "kind_of_order_is_decided_in_this_method": false, "net_moment_μB_per_formula_unit": 0.92, "magnetisation_T": 0.14, "site_moments_μB": {"V1": 0.49, "V2": -0.06, "V3": 0.41, "Cr": -0.5}, "spin_polarisation_at_fermi_level_percent": -8}, "ground_state": {"method": "r²SCAN", "program": "dft", "energy_above_hull_meV_per_atom": 20}, "notes_on_the_results": {"notes": ["The polarisation is averaged over about 0.1 eV, and is negative since it favours the minority spin.", "The magnetic order is undecided, since the lowest states are too close to rank with confidence. One of them has no moments, and the values are for another. Spins are opposed in all of the Cr–V3 pairs at 2.49 Å and in none of the V3–V3 pairs at 2.57 Å.", "This is the lowest state found from 26 collinear starts. With the two compared states relaxed and with the full k-points, this state lies 1.2 meV per magnetic atom below the state without moments. The atoms that count as magnetic here are 3/5 of the V and all of the Cr."]}}